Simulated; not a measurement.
{"formula": "La2RhSe", "space_group": "Cmcm", "property": "relaxed structure and formation energy", "method": {"name": "r²SCAN+rVV10", "program": "dft"}, "notes": ["A learned potential took the relaxation's first steps, and DFT finished it. No distortion of lower symmetry was looked for, except any that an order of spins or orbitals brings, so the crystal may be unstable against one.", "The hull is built from a list of measured and predicted phases of these elements, in the same method. Most of those were relaxed by a learned potential and then loosely by DFT, which in a few left the potential's cell as it was.", "In our tests the cohesive energies of 22 transition metals missed by 0.4 eV per atom on average, and a compound carries its elements' errors in proportion.", "The states at the Fermi level are averaged over about 0.1 eV.", "A label such as La1 counts that element's sites, in the structure's order.", "The formation energy is relative to double hcp La, fcc Rh and trigonal Se.", "Our list of phases has no other structure of this formula, so none was compared."], "values": {"formation_energy_eV_per_atom": -1.451, "energy_above_hull_meV_per_atom": 75, "cohesive_energy_eV_per_atom": 5.7, "band_gap_eV": 0.0, "states_at_fermi_level_per_eV_per_atom": 0.77, "unenhanced_sommerfeld_coefficient_mJ_per_K2_per_mol_of_atoms": 1.81, "density_g_per_cm3": 7.28, "volume_Å3_per_atom": 26.22, "magnetic_order": "none", "dimensions_of_bonding": 3, "is_polar": false, "nearest_neighbours_Å": {"La–Rh": 2.85, "La–Se": 3.05}, "neighbours": {"La1": "6 Rh (4 at 3.02 and 2 at 3.23 Å), 1 Se at 3.10 Å and 8 La (2 at 3.51, 4 at 4.00 and 2 at 4.06 Å)", "La2": "1 Rh at 2.85 Å, 5 Se (4 at 3.05 and 1 at 3.17 Å) and 6 La (4 at 4.00 and 2 at 4.06 Å)", "Rh": "7 La (1 at 2.85, 4 at 3.02 and 2 at 3.23 Å) and 2 Rh at 3.19 Å", "Se": "6 La (4 at 3.05, 1 at 3.10 and 1 at 3.17 Å) [SeLa₆ octahedron, angles 81 to 99°]"}, "lowest_mixture_of_other_formulas": [{"formula": "LaRh", "space_group": "P6_3/mmc", "share_of_atoms": 0.5, "formation_energy_eV_per_atom": -0.777, "structure_is_from": "Alexandria"}, {"formula": "LaSe", "space_group": "Fm-3m", "share_of_atoms": 0.5, "formation_energy_eV_per_atom": -2.274, "structure_is_from": "the Materials Project"}], "energy_above_that_mixture_meV_per_atom": 75}, "structure": {"cell": {"a": 4.063, "b": 23.242, "c": 4.442}, "sites": [["La", "4c", 0, 0.0585, 0.25], ["La", "4c", 0, 0.3281, 0.25], ["Rh", "4c", 0, 0.4507, 0.25], ["Se", "4c", 0, 0.1919, 0.25]], "relaxed_in": "r²SCAN+rVV10", "before_relaxation": {"source": "a calculated one from the Alexandria database", "space_group": "Cmcm", "cell": {"a": 4.106, "b": 23.608, "c": 4.391}, "sites": [["La", "4c", 0, 0.06, 0.25], ["La", "4c", 0, 0.3243, 0.25], ["Rh", "4c", 0, 0.4529, 0.25], ["Se", "4c", 0, 0.1909, 0.25]]}}, "notes_on_the_results": {"notes": ["Through its 1 Se, La1 shares corners with 5 La (La–Se–La 81 to 180°). Through its 5 Se, La2 shares edges with 8 La, and corners with 9 La (La–Se–La 81 to 180°). That count leaves out Rh.", "No lower state came from starting with parallel or opposed spins. The first, coarse run had moments, which died in the relaxation."], "on_the_method": {"known_error": "On compounds with a large volume per atom in our tests, it missed measured formation enthalpies by 0.06 eV per atom and volumes by 1.7% on average. Its competing phases and elements may have used any of our builds. Put on one zero, their energies agreed within 0.13 meV per atom in nine of ten, but about one magnetic run in fifty ended in another state."}}, "run_times": {"relaxation_and_ground_state": ["The learned potential PET-MAD, first guess at the structure, which DFT may not use (8 atoms): 10 s on 4 vCPUs (Intel Xeon).", "r²SCAN+rVV10 single point, 8 runs (8 atoms): from 16 s (60 k-points, spin-polarised) to 92 s (160 k-points, spin-polarised, light settings) on 4 vCPUs (Intel Xeon), summing to 5.2 min.", "r²SCAN+rVV10 single point, 3 runs: from 14 s (8 atoms, 480 k-points) to 29 s (16 atoms, 80 k-points, spin-polarised, light settings) on 16 vCPUs (Intel Xeon), summing to 67 s.", "r²SCAN+rVV10 relaxation, 3 runs (8 atoms, 5 steps): from 24 s to 25 s (both of those: 243 k-points, spin-polarised) on 16 vCPUs (Intel Xeon), summing to 73 s.", "r²SCAN+rVV10 single point with band energies (8 atoms, 200 k-points, bands at 236 k-points): 27 s on 16 vCPUs (Intel Xeon).", "Together these used 66 vCPU-minutes."]}}